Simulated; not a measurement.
{"formula": "Rb2Nb6VCl18", "space_group": "R-3", "property": "magnetic ordering temperature, exchange couplings and magnons", "method": {"name": "r²SCAN+U (U = 1 eV on V) fit to collinear orders' energies, with a classical Monte Carlo", "program": "The DFT code and UppASD 6.0.2", "known_error": "On oxides and fluorides with a U it was mostly too low, and came within a quarter of the measured ordering temperature for 7 of 9 in our first test but only 1 of 11 in a second, where it gave 0.1 to 2 times the measured one, and it was far too high for a ferromagnetic iodide."}, "notes": ["These values belong to the calculated collinear order, which may well not be the real one, and another order would have others.", "The couplings are from the energies of collinear orders, with the relaxed crystal held. 6 runs were made, in cells of up to 54 atoms. The k-meshes have 8 to 16 points.", "The Curie–Weiss temperature is much rougher than an ordering temperature, and can have the wrong sign where couplings compete.", "With the same couplings, quantum spins S would have mean-field and Curie–Weiss temperatures (S + 1)/S times as large as these classical ones.", "With a U the couplings and magnons may still be too strong. Classical spins order too low, which can hide that in the temperature.", "The remaining notes are on the crystal's structure and ground state.", "In our tests on five chlorides and bromides, the gap in r²SCAN with a U was up to 1.5 eV too narrow.", "r²SCAN+U can choose the wrong magnetic order, or give one to a crystal that really has none."], "caution": "Some of these results are doubtful; see the notes after them.", "values": {"curie_temperature_K": null}, "structure": {"cell": {"a": 9.256, "c": 25.409}, "sites": [["Rb", "6c", 0, 0, 0.277], ["Nb", "18f", 0.045, 0.2009, 0.5469], ["V", "3a", 0, 0, 0], ["Cl", "18f", 0.0242, 0.2374, 0.9418], ["Cl", "18f", 0.0471, 0.2469, 0.1672], ["Cl", "18f", 0.0521, 0.2364, 0.3894]], "relaxed_in": "r²SCAN+U (U = 1 eV on V)", "starting_structure": "a calculated one from the Materials Cloud three-dimensional crystals database, as copied in the data set Massive Atomic Diversity"}, "ground_state": {"method": "r²SCAN+U", "program": "dft", "energy_above_hull_meV_per_atom": 0, "magnetic_order": "ferromagnetic", "kind_of_order_is_decided_in_this_method": false}, "notes_on_the_results": {"notes": ["The fit is too poor for any of the figures below to be given as a value. Such a misfit comes from couplings of more than two spins, from orbitals that are filled differently in different orders, or from longer couplings than could be fitted.", "They are fitted to E = −Σ J e·e over pairs of unit vectors, so a positive J favours parallel spins. There are 2 couplings, out to 10.0 Å, which take in those of longer bonds. The fit misses the energies by 0.02 meV per spin, where those energies span 0.11 meV per spin. The spins are V 3.0 μB, by the orders' net moments.", "The chief couplings in meV, each with the first atom's number of such neighbours: V–V +0.01 (6 at 9.26 Å), −0.02 (6 at 10.01 Å).", "All of one atom's couplings add up to: V −0.01 meV.", "Cooled in UppASD, the model ends in another collinear order, 0.09 meV per spin below this order. In that state the V–V pairs at 10.01 Å that are parallel in this order have a mean cosine of −1.00.", "In a classical Monte Carlo (UppASD) the cooled state orders at 0.56 K, against 0.70 K in mean field. That state isn't the collinear order that was calculated. The order's stiffness depends on distant couplings, which stand in for all longer ones, so the Monte Carlo's figure is rough. The Curie–Weiss temperature is −0.03 K.", "The remaining notes are on the crystal's structure and ground state.", "The magnetic order is undecided, since the lowest states are too close to rank with confidence. The spins lie 9.3 Å or more apart and hardly couple, so they would be paramagnetic at all but the lowest temperatures."]}, "run_times": {"this_property": ["r²SCAN+U single point, 6 runs (54 atoms, spin-polarised): from 22 s (16 k-points) to 51 s (12 k-points) on 16 vCPUs (AMD EPYC), summing to 3.3 min.", "UppASD, classical Heisenberg Monte Carlo temperature scan with the model's ground state (1 spin and 6 couplings per cell, supercells of some thousands of spins): 26 s on 16 vCPUs (AMD EPYC).", "Together these used 60 vCPU-minutes."]}}